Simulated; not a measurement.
{"formula": "CrV3S6", "space_group": "P-1", "property": "plasma frequency and Fermi velocity", "method": {"name": "r²SCAN", "program": "The DFT code and BoltzTraP2 26.3.1", "known_error": "In our tests on 28 metals, its plasma frequencies missed the measured ones by 13% in the median and were mostly too high, most of all in the magnets Fe and FeSn, at 1.7 and 2.6 times the measured."}, "notes": ["BoltzTraP2 interpolated the bands from 844 irreducible k-points. The sums over the Fermi surface are at 300 K, without spin–orbit coupling. The plasma frequency is Drude's, unscreened. All electrons are taken to have one mean free path λ, which isn't calculated. Correlations that make electrons heavier are left out.", "These are the figures of the magnetic order that is given, and can change much with that order.", "The remaining notes are on the crystal's structure and ground state.", "Without a U, r²SCAN can turn an insulating sulfide or selenide with moments into a metal, as r²SCAN did GaV₄S₈ in our tests, though most such metals had no gap in HSE06 either.", "r²SCAN can give a metal moments that are too large, or that the real one lacks, and can choose the wrong order."], "caution": "Some of these results are doubtful; see the notes after them.", "values": {"plasma_frequency_eV": 0.87, "rms_fermi_velocity_1e5_m_per_s": 1.48, "resistivity_times_mean_free_path_1e-16_ohm_m2": 102, "lowest_plasma_frequency_eV": 0.68, "highest_plasma_frequency_eV": 1.01, "resistivity_times_mean_free_path_along_best_axis_1e-16_ohm_m2": 80.4, "resistivity_times_mean_free_path_along_worst_axis_1e-16_ohm_m2": 148}, "structure": {"cell": {"a": 5.856, "b": 5.934, "c": 6.562, "alpha": 90.07, "beta": 115.7, "gamma": 120.33}, "sites": [["Cr", "1a", 0, 0, 0], ["V", "1g", 0, 0.5, 0.5], ["V", "2i", 0.3631, 0.1835, 0.5141], ["S", "2i", 0.1507, 0.9136, 0.739], ["S", "2i", 0.1599, 0.7493, 0.2454], ["S", "2i", 0.5008, 0.5901, 0.7514]], "relaxed_in": "r²SCAN", "starting_structure": "a calculated one from the Alexandria database"}, "ground_state": {"method": "r²SCAN", "program": "dft", "energy_above_hull_meV_per_atom": 39, "magnetic_order": "antiferromagnetic"}, "notes_on_the_results": {"notes": ["The plasma frequency is 1.01 eV at 27° from the normal to the bc plane, 0.88 at 10° from [10−1] and 0.68 at 2° from [1−11], with a root mean square of 0.87. On their own k-mesh, these sums have 0.22 states per eV and atom at the Fermi level.", "The resistivity times λ is 80.4 × 10⁻¹⁶ Ω m² at 21° from [111], 98.4 at 9° from [10−1] and 148 at 4° from [1−11], with a harmonic mean of 102.", "In this method it has few carriers, whose number rests on a slight overlap of the bands, so these figures are only rough.", "The remaining notes are on the crystal's structure and ground state.", "Against the structure on which the magnetic orders were first compared, the lowest one's relaxation strains the crystal by up to 1.8% and shifts atoms by up to 0.13 Å."]}, "run_times": {"this_property": ["r²SCAN single point with band energies, 6 runs (20 atoms, 350 k-points, spin-polarised): from 86 s (bands at 106 k-points) to 2.7 min (bands at 320 k-points) on 16 vCPUs (AMD EPYC), summing to 14 min.", "BoltzTraP2, band interpolation and Boltzmann transport, 3 runs (20 atoms, 14 bands): from 4 s (106 irreducible k-points) to 8 s (844 irreducible k-points) on 4 vCPUs (AMD EPYC), summing to 17 s.", "Together these used 3.7 vCPU-hours."]}}